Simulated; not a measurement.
{"formula": "IrSi3", "space_group": "P6_3mc", "property": "relaxed structure and ground state", "method": {"name": "BEEF-vdW", "program": "VASP 6.6.1", "in_general": "The crystal is relaxed with density functional theory in VASP, a plane-wave PAW code, using BEEF-vdW, a nonlocal van der Waals functional that was trained on molecules, solids and surfaces, with spin. DFT starts from a learned potential's guess (PET-MAD or PET-OMat) where that lies near the starting structure, and from the starting structure too where the guess goes far. A few collinear magnetic orders are tried wherever a moment survives, and the relaxation keeps the starting symmetry unless such an order lowers it. All this is at 0 K, for perfectly ordered crystals, without zero-point energy, spin–orbit coupling or a Hubbard U. VASP gives the energies, forces and stresses, and our own optimiser moves the atoms and the cell, with the stress corrected for the finite cutoff."}, "values": {"volume_Å3_per_atom": 15.86, "density_g_per_cm3": 7.24, "formation_energy_eV_per_atom": 0.131, "band_gap_eV": 0.0, "magnetic_order": "none"}, "structure": {"cell": {"a": 4.769, "c": 6.443}, "sites": [["Ir", "2b", "1/3", "2/3", 0], ["Si", "6c", 0.167, 0.833, 0.3238]], "relaxed_in": "BEEF-vdW", "starting_structure": "a calculated one from the Materials Project", "before_relaxation": {"space_group": "P6_3mc", "cell": {"a": 4.778, "c": 6.423}, "sites": [["Ir", "2b", "1/3", "2/3", 0], ["Si", "6c", 0.1673, 0.8327, 0.3268]]}}, "notes_on_the_results": {"notes": ["Relaxed IrSi₃: space group P6_3mc, 8 atoms in the primitive cell, 15.86 Å³ per atom, 7.24 g/cm³", "Neighbours: Ir has 9 Si (3 at 2.50 and 6 at 2.64 Å). Si has 4 Si (2 at 2.38 and 2 at 2.39 Å) and 3 Ir (1 at 2.50 and 2 at 2.64 Å).", "Formation energy: 0.131 eV per atom, from fcc Ir (space group Fm-3m) and Si (space group Fd-3m).", "Magnetism: no moments survive from a start with parallel spins.", "Band gap (BEEF-vdW): none, so it is a metal. The density of states at the Fermi level, averaged over about 0.1 eV, is 0.79 per eV per atom."]}, "run_times": {"this_calculation": ["The learned potential PET-MAD, first guess at the structure, which DFT may not use (8 atoms): 11 s on 4 vCPUs (Intel Xeon).", "VASP, BEEF-vdW single point, 2 runs (8 atoms): 23 s (48 k-points, spin-polarised, light settings) and 37 s (486 k-points) on 16 vCPUs (Intel Xeon).", "The learned potential PET-OMat, finite-difference Hessian to precondition DFT's relaxation (8 atoms): 9 s on 4 vCPUs (Intel Xeon).", "VASP, BEEF-vdW relaxation (8 atoms, 180 k-points, 4 steps): 96 s on 16 vCPUs (AMD EPYC).", "VASP, BEEF-vdW single point with band energies (8 atoms, 384 k-points, bands at 100 k-points): 73 s on 16 vCPUs (AMD EPYC).", "Together these used 62 vCPU-minutes."]}}